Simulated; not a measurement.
{"property": "adsorption energy beyond DFT", "adsorbate": "SiMe3Cl", "adsorbate_name": "chlorotrimethylsilane", "adsorbate_formula": "C3H9ClSi", "surface": "dried amorphous SiO₂, with strained, exposed Si and 1.4 free OH per nm²", "series": ["Adsorption of trimethylsilyl compounds, Me3SiX, on dried amorphous SiO₂, with strained, exposed Si and 1.4 free OH per nm², changing the group X", "Adsorption of the methylchlorosilanes on dried amorphous SiO₂, with strained, exposed Si and 1.4 free OH per nm², changing the number of Cl", "Adsorption of SiMe3Cl on amorphous SiO₂, changing how the surface is ended"], "definition": "The energy of the slab with one adsorbate, less those of the relaxed clean slab and the free adsorbate, so that a negative one means binding. It has no zero-point, thermal or spin–orbit term.", "slab": "The slab was cut from a glass that the learned potential PET-MAD-S 1.6 quenched from the melt, and that r²SCAN+rVV10 relaxed to zero stress. Its lower part is held, and the cut bonds there are capped with H or OH. That potential chose which silanols to condense, and annealed the top, and r²SCAN+rVV10 then chose among several forms. Its cell has 58 O, 29 Si and 8 H, and one adsorbate on one side, which is 0.69 per nm².", "structures": "A value beyond DFT is from single points on r²SCAN+rVV10's lattice and structures, and not at its own minimum. The structure with the adsorbate is the lowest found in which it stays whole, from poses that learned potentials proposed. No atom of it is within bonding distance of the surface. It accepts 1 hydrogen bond.", "methods": {"RPA": "Exact exchange and the RPA's correlation on PBEsol's orbitals, with PAW, cutoffs of 570 eV for the orbitals and 200 eV for the response, and the DFT code's own corrections for that cutoff and for the mesh. It takes the whole slab, without spin, in a cell 24 Å high, with the Γ point, and the free adsorbate in a box. rSE adds renormalised single excitations.", "CCSD(T)-corrected": "The slab's value in RPA+rSE, plus CCSD(T)'s less RPA+rSE's on the slab's atoms that lie round the adsorbate, which are cut alike from the clean slab. With H on their 20 cut bonds they make a cluster of 4 separate pieces, H8O5Si4, 2 × H6O2Si2 and H2O. CCSD(T) is MP2, extrapolated from triple- and quadruple-zeta sets with half of the counterpoise correction, plus its difference from MP2 in the smaller set, with frozen cores, frozen natural orbitals and a tolerance of 1 meV. The sets are correlation-consistent, with diffuse functions on Cl and O. The cluster's RPA is extrapolated like its MP2, and its functionals take the larger set.", "the functionals": "Plane-wave PAW DFT, with a dipole correction and Gaussian smearing of 0.01 eV, extrapolated to none. r²SCAN+rVV10 relaxed the slabs at a cutoff of 570 eV with the Γ point. rev-vdW-DF2, RPBE-D3, HSE06-D3 and ωB97M-V are self-consistent single points on those structures, at 510 eV (570 for ωB97M-V). D3 is the dftd3 library's, with zero damping for RPBE and Becke–Johnson damping for HSE06. The free adsorbate is in a box, at Γ, relaxed from a conformer that the learned potential OrbMol chose. The DFT code's cutoffs are the middle of a smooth edge, and its single points have its search for lower electronic states. The slab's runs have no spin, and that with the adsorbate was tested for a magnetic state."}, "known_errors": {"beyond DFT": "This sort of face and adsorbate is unchecked against measurements. Against 14 measured energies of small molecules on hydroxylated silica, CCSD(T)-corrected erred by 0.43 eV (79%) on average, nearly all by binding too strongly, which missed our marks; r²SCAN+rVV10 erred by 0.51 eV (95%) in the same cases. All but one set a powder against the best site of one patch of glass, which is a hollow or a strained Si. In tests of convergence alone, a finer mesh or a higher response cutoff moved the RPA by 0.01 eV (1%) on average. A larger cluster moved the corrected value by 0.01 eV (1%). It also keeps the difference between RPA+rSE in plane waves and in Gaussians, which was 0.02 eV (2%) on average and 0.09 eV at most.", "the functionals": "Against 14 measured energies of small molecules on hydroxylated silica, r²SCAN+rVV10 failed our check. It missed them by 0.51 eV on average (95% of their mean), mostly binding too strongly, and changes between like cases by 0.30 eV (326%). The other methods' errors in the energies were 83% in rev-vdW-DF2, 78% in RPBE-D3, 101% in HSE06-D3 and 93% in ωB97M-V. All but one of those cases set a powder against the best site of a small patch of glass, which has deep hollows and strained Si. They leave out additions across a Si–O bond, by a rule made after the first results. On quartz, the one crystal, r²SCAN+rVV10's error was 5%. None of those adsorbates had Cl or Si. In 76 adsorptions of molecules on silicon and, less often, its oxide and nitride, mostly weak ones, the mean differences from our values corrected to CCSD(T) were 8% (0.05 eV) for r²SCAN+rVV10, 10% for rev-vdW-DF2, 12% for ωB97M-V, 15% for RPBE-D3 and 17% for HSE06-D3. In 70 random cases, two searches that were at least as thorough as this one differed by over 0.05 eV in five (by up to 1.2 eV, or about 50%), and in a sixth only one of them found a minimum with the molecule whole. So a lower structure is missed in a few per cent or more. In 25 cases, 1.3 to 2 times the area moved the energy by 0.02 eV on average (1%), and 0.19 at most. In 27 cases on nine crystalline faces, a slab half as thick again moved it by 0.01 eV on average (1%) and 0.08 at most, but on rutile TiO₂(110) the thickness moved it by up to 0.3 eV (12%). "}, "notes": ["This is one patch of 1.5 nm² of one glass, whose sites differ from each other and from other patches'. It has strained small rings, and hollows about 5 Å deep. Its two silanols are a vicinal pair, with no hydrogen bond. One top Si is strongly flattened, and may be unusually reactive.", "The energies here count from a higher, metastable form."], "adsorption_energy_eV": {"CCSD(T)-corrected": -0.6, "RPA+rSE": -0.64, "RPA": -0.47, "r²SCAN+rVV10": -0.69, "rev-vdW-DF2": -0.63, "RPBE-D3": -0.66, "HSE06-D3": -0.82, "ωB97M-V": -0.74}, "agreement": "All the methods agree on the sign.", "by_how_much_each_binds_more_than_that_CCSD(T)_value_percent": {"RPA+rSE": 7, "RPA": -22, "r²SCAN+rVV10": 15, "rev-vdW-DF2": 5, "RPBE-D3": 10, "HSE06-D3": 37, "ωB97M-V": 23}, "parts_of_RPA+rSE_eV": {"without_correlation": 0.6, "RPA_correlation": -1.07, "single_excitations": -0.17}, "the_cluster": {"adsorption_energy_on_it_alone_eV": {"r²SCAN+rVV10": -0.61, "ωB97M-V": -0.62, "Hartree–Fock": 0.22, "MP2": -0.57, "RPA": -0.45, "RPA+rSE": -0.61, "CCSD(T)": -0.56}, "the_slab's_CCSD(T)_value_with_r²SCAN+rVV10_in_place_of_RPA+rSE_eV": -0.64, "whole_counterpoise_correction_of_extrapolated_MP2_eV": 0.016, "largest_T1_diagnostic": 0.012, "structure": {"about": "In Å, with z along the outward normal. The cluster's last 20 H are its caps.", "adsorbate": ["Si 0.00 0.00 0.00", "C -1.25 -1.36 -0.22", "H -0.75 -2.23 -0.65", "H -1.69 -1.65 0.74", "H -2.06 -1.06 -0.89", "C 1.28 -0.43 1.27", "H 1.74 -1.40 1.05", "H 2.06 0.33 1.32", "H 0.82 -0.51 2.26", "C 0.69 0.58 -1.62", "H 1.43 1.37 -1.46", "H 1.15 -0.24 -2.17", "H -0.10 0.98 -2.25", "Cl -1.01 1.67 0.81"], "cluster": ["O 0.18 2.84 -4.44", "Si -2.54 -0.96 -4.34", "Si 1.14 4.14 -4.15", "Si 3.83 2.72 -4.09", "Si 3.83 -1.77 -4.35", "O 2.54 3.58 -3.58", "O -2.15 0.35 -3.44", "Si -2.72 1.90 -3.36", "O 3.33 -1.32 -2.91", "O -4.23 1.85 -2.77", "Si 3.65 -1.64 -1.35", "Si -2.70 4.30 -1.69", "O 2.35 -2.70 -1.12", "Si -4.54 2.07 -1.16", "O -3.81 3.50 -0.73", "O -1.97 3.03 -2.44", "O 3.36 2.34 -0.47", "H 3.53 3.28 -0.44", "O -3.89 0.89 -0.26", "H -3.05 1.08 0.17", "H -0.54 2.79 -5.06", "H -2.20 -0.67 -5.76", "H -4.02 -1.12 -4.24", "H -1.88 -2.22 -3.92", "H 1.39 4.91 -5.39", "H 0.47 5.04 -3.18", "H 3.52 2.17 -5.43", "H 4.99 3.62 -4.30", "H 4.13 1.71 -3.04", "H 2.76 -1.64 -5.37", "H 5.14 -1.10 -4.55", "H 4.17 -3.21 -4.27", "H -2.53 2.47 -4.72", "H 4.80 -2.46 -0.89", "H 3.93 -0.26 -0.88", "H -3.59 5.19 -2.47", "H -1.57 5.17 -1.29", "H 2.36 -3.57 -1.53", "H -6.01 1.91 -1.02", "H 3.96 1.79 -0.98"]}}, "run_times": ["r²SCAN+rVV10 and ωB97M-V on capped clusters or the free adsorbate, in a quadruple-zeta basis, in the DFT code (54 atoms): 11 s on one H200.", "r²SCAN+rVV10 and ωB97M-V on capped clusters or the free adsorbate, in a quadruple-zeta basis, in the DFT code (14 atoms): 4 s on 16 vCPUs (AMD EPYC).", "MP2 on capped clusters or the adsorbate, in triple- and quadruple-zeta bases, in the DFT code (54 atoms): 133 s on one H200.", "MP2 on capped clusters or the adsorbate, in triple- and quadruple-zeta bases, in the DFT code (14 atoms): 9 s on 16 vCPUs (AMD EPYC).", "the RPA on PBEsol's orbitals, for capped clusters or the adsorbate, in triple- and quadruple-zeta bases, in the DFT code (54 atoms): 118 s on one H200.", "the RPA on PBEsol's orbitals, for capped clusters or the adsorbate, in triple- and quadruple-zeta bases, in the DFT code (14 atoms): 10 s on 16 vCPUs (AMD EPYC).", "CCSD(T) on capped clusters or the free adsorbate, in a triple-zeta basis, in the DFT code (54 atoms): 41 s on one H200.", "CCSD(T) on capped clusters or the free adsorbate, in a triple-zeta basis, in the DFT code (14 atoms): 19 s on 16 vCPUs (AMD EPYC).", "the RPA on PBEsol's orbitals, in the DFT code, 2 runs (95 to 109 atoms): 83 to 92 s each on one H200.", "the RPA on PBEsol's orbitals, for the free adsorbate, in the DFT code (14 atoms): 30 s on one H200."]}